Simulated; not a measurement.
{"formula": "KTl2BiCl6", "space_group": "R3", "property": "spin–orbit splittings at the band edges", "method": {"name": "r²SCAN with spin–orbit coupling", "program": "dft", "known_error": "In our tests on 11 semiconductors with no atom heavier than tellurium, r²SCAN's split-off energies were typically 5% under the measured ones (in Carrier and Wei, arXiv:cond-mat/0403409), while its gaps are usually too narrow, and its spin splittings have had only one test against measurement (Sakano et al., arXiv:1205.3005)."}, "notes": ["The bands, and so the gap, were made self-consistent with spin–orbit coupling, with no atom moved.", "Coordinates of k are in the reciprocal axes of the conventional cell.", "The remaining notes are on the crystal's structure and ground state.", "Without spin–orbit coupling, the gap in r²SCAN+rVV10 of a compound of Pb, Bi or Po can be far wider than the real one, as it is in PbTe and Bi₂Te₃.", "With spin–orbit coupling a gap in r²SCAN+rVV10 is usually too narrow, so it needn't be nearer the real one than the gap without."], "caution": "The crystal's structure or ground state is in some doubt; see the notes after the results.", "values": {"r²SCAN_gap_without_the_coupling_eV": 3.98, "r²SCAN_gap_with_the_coupling_eV": 3.21, "valence_top_at": "zone-boundary point k = (0, 0, 1.5)", "conduction_bottom_at": "near k = (0, 0.08, 1.17)", "valence_spin_splitting_meV": 0, "valence_spin_splitting_coefficient_α_eV_Å": "under 0.05", "conduction_spin_splitting_meV": 65, "conduction_spin_splitting_coefficient_α_eV_Å": 0.31}, "structure": {"cell": {"a": 7.889, "c": 17.898}, "sites": [["K", "3a", 0, 0, 0], ["Tl", "3a", 0, 0, 0.231], ["Tl", "3a", 0, 0, 0.743], ["Bi", "3a", 0, 0, 0.5118], ["Cl", "9b", 0.027, 0.7484, 0.6067], ["Cl", "9b", 0.0701, 0.3384, 0.1034]], "relaxed_in": "r²SCAN+rVV10", "starting_structure": "a calculated one from the Alexandria database"}, "ground_state": {"method": "r²SCAN+rVV10", "program": "dft", "energy_above_hull_meV_per_atom": 50, "magnetic_order": "none"}, "notes_on_the_results": {"notes": ["Without the coupling, neither edge is a threefold level that lies clear of the other bands, so no split-off energy is given.", "Spins at the valence edge: the band's two branches lie within 1 meV of each other. Near the zone-boundary point k = (0, 0, 1.5) they have no splitting that is linear in k, or one with a coefficient under 0.05 eV Å. The fit gives about 0.031, which is too small to be resolved here.", "Spins at the conduction edge: the band's two branches lie 65 meV apart. The edge lies 0.140 Å⁻¹ from the zone-boundary point k = (0, 0, 1.5), where time reversal makes them meet, and 15 meV lower than the band there. Near that point they part by 2αk, with a linear coefficient α of 0.31 eV Å across [0 0 1] and 0.20 along it. The spins point towards the point or away from it, in a radial pattern, one way where k lies along [0 0 1] and the other way where it lies across that. Their component along any one axis makes up at most 50% of their squared length, with each direction of k weighted by its splitting squared. But the spin–orbit field that splits the branches keeps less to one axis than the spins do, since they follow it more fully along some axes than along others. The field's share, which is the largest α² over the sum of α² along α's three principal axes, is 41%, and counts as the overall share. Rashba's pattern makes up 8% of the spins' squared length, with the same weights.", "The remaining notes are on the crystal's structure and ground state.", "The crystal's relaxation moved far from the starting structure."]}, "run_times": {"this_property": ["r²SCAN single point, 2 runs (10 atoms): 4 s (3×3×3 k-mesh) and 9 s (5×5×5 k-mesh) on 4 vCPUs (AMD EPYC).", "r²SCAN single point with band energies, 2 runs (10 atoms, 3×3×3 k-mesh): 4 s (bands at 3 k-points) and 12 s (bands at 47 k-points) on 4 vCPUs (AMD EPYC).", "r²SCAN+SOC single point with band energies (10 atoms, 3×3×3 k-mesh, with a search for the band edges over many further k-points): 25 s on 16 vCPUs (Intel Xeon).", "Together these used 8.6 vCPU-minutes."]}}